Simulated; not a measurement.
{"formula": "Mn2FeTaO6", "space_group": "R3", "property": "spontaneous polarisation and its reversal", "method": {"name": "r²SCAN+U (U = 1.7 eV on Mn and 2.5 eV on Fe), with a search for a non-polar structure from which the Berry phase could be followed, at 0 K", "program": "The DFT code, with our own scripts for that search", "known_error": "The error of these figures isn't known, since our tests against measurement counted no such run."}, "notes": ["Of six far references that were found, DFT was given only the two that a learned potential, PET-OMat, chose after relaxing each itself. No value here is the potential's.", "References were sought only in the cell of the crystal's magnetic order. An antipolar order that needs a larger cell wasn't tried, and could lie far lower, even below the crystal.", "The search can miss a real ferroelectric, as in our tests it did NaNO₂, which reverses by turning its groups.", "The values leave out spin–orbit coupling.", "The remaining notes are on the crystal's structure and ground state.", "A non-collinear magnetic order, of which none was calculated, may be lower.", "In our tests on oxides, the gap in r²SCAN with a U missed measured ones by 0.5 eV on average, and was about as often too wide as too narrow.", "r²SCAN+U can choose the wrong magnetic order, or give one to a crystal that really has none."], "caution": "Some of these results are doubtful; see the notes after them.", "structure": {"cell": {"a": 5.269, "c": 13.924}, "sites": [["Mn", "3a", 0, 0, 0], ["Mn", "3a", 0, 0, 0.4968], ["Fe", "3a", 0, 0, 0.7204], ["Ta", "3a", 0, 0, 0.2172], ["O", "9b", 0.0519, 0.3412, 0.2853], ["O", "9b", 0.0541, 0.7025, 0.7867]], "relaxed_in": "r²SCAN+U (U = 1.7 eV on Mn and 2.5 eV on Fe)", "starting_structure": "a calculated one from the Materials Project"}, "values": {"spontaneous_polarisation_μC_per_cm2": null, "switching_barrier_upper_bound_meV_per_atom": null, "polar_well_depth_upper_bound_meV_per_atom": null, "ideal_switching_field_upper_bound_MV_per_cm": null}, "ground_state": {"method": "r²SCAN+U", "program": "dft", "energy_above_hull_meV_per_atom": 29, "magnetic_order": "antiferromagnetic"}, "notes_on_the_results": {"notes": ["Those differ slightly, which adds to the error of any difference between the runs, and can by itself fail a check.", "This run failed a check, so its figures are only in these notes, as calculated, and aren't given as values. The non-polar structure that was found is so distant that, without a firm path to it, it says little of the polar well.", "No polarisation or barrier is given. The reference is a non-polar structure halfway to the reversed crystal, but a point on the way to it came out with no gap, or one under 0.15 eV, which in a magnet may be a failing of the calculation. Each atom is taken straight to a nearby place of its kind in the reversed copy, so routes on which a group turns far, and most on which layers slide, aren't tried.", "Relaxed with its symmetry held, the reference has space group P-1, and came out 254 meV per atom above the crystal.", "With its own axes and origin, it has a = 5.316 Å, b = 5.511 Å, c = 5.621 Å, alpha = 63.19°, beta = 79.75° and gamma = 75.28°, with Mn at 2i (0.1616, 0.7006, 0.6692), Fe at 1a (0, 0, 0), Ta at 1d (0.5, 0, 0), O at 2i (0.2013, 0.9921, 0.2866), O at 2i (0.2319, 0.2991, 0.7713) and O at 2i (0.3209, 0.7628, 0.9374).", "Another reference, in space group P-1, lies 296 meV per atom above the crystal. It gives no polarisation, since its moments aren't the crystal's.", "The lowest reference did relax, but we give no depth for the polar well where a calculation on its route failed or is in doubt.", "The search found only far references, which take a large shear, or a shift of over 1.2 Å for some atom or 0.56 Å as a root mean square. A real crystal may well not switch by so long a route."]}, "run_times": {"this_property": ["The learned potential PET-OMat, screening of polarisation-switching paths (20 atoms, 6 paths): 53 s on 4 vCPUs (AMD EPYC).", "r²SCAN+U relaxation, 4 runs (20 atoms, spin-polarised): from 9 s (32 k-points, 2 steps) to 98 s (60 k-points, 17 steps) on 16 vCPUs (AMD EPYC), summing to 3.1 min.", "r²SCAN+U single point, 2 runs (20 atoms, spin-polarised): 22 s (140 k-points) and 56 s (168 k-points) on 16 vCPUs (AMD EPYC).", "r²SCAN+U single point with band energies, 5 runs (20 atoms, spin-polarised): from 23 s (140 k-points, bands at 16 k-points) to 51 s (168 k-points, bands at 66 k-points) on 16 vCPUs (AMD EPYC), summing to 3.4 min.", "r²SCAN+U single point with Berry-phase polarisation, 8 runs (20 atoms, 5×5×5 k-mesh, spin-polarised): 11 to 53 s each on 16 vCPUs (AMD EPYC), summing to 4.2 min.", "r²SCAN+U single point with Berry-phase polarisation, with its SCF unconverged (20 atoms, 5×5×5 k-mesh, spin-polarised): 4.9 min on 16 vCPUs (AMD EPYC).", "r²SCAN+U single point with Berry-phase polarisation, 2 runs (20 atoms, 5×5×5 k-mesh, spin-polarised): 6.0 to 6.4 min each on 16 vCPUs (AMD EPYC).", "Together these used 7.9 vCPU-hours."]}}